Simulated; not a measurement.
{"formula": "CeGd2TaO7", "space_group": "Cmcm", "property": "altermagnetism and spin splitting", "method": {"name": "r²SCAN+U (U = 1 eV on Ce)", "program": "dft", "known_error": "Its classing of a given order agreed with a second analysis for all 137 antiferromagnets in our tests, and r²SCAN overstated the largest splitting by 40% in the one metal that we set against photoemission (Yang et al., arXiv:2405.12575)."}, "notes": ["These values belong to the calculated collinear order, which may well not be the real one, and another order would have others.", "The splittings leave out spin–orbit coupling, and are between each band and the same band of the other spin at its k-point. A mean splitting is over a mesh of 251 k-points that is skewed to keep off the planes where symmetry allows no splitting. Bands are paired in order of energy, which understates a splitting where they cross.", "The remaining notes are on the crystal's structure and ground state.", "In our tests on UO₂, CeO₂ and CeF₃, the gap in r²SCAN+U was about 1 to 3 eV too narrow (against the measured gaps in Chen and Kaltsoyannis, J. Phys. Chem. C 126, 11426, 2022; Lukens et al., Chemical Science, 2023; and Itoh et al., Journal of Luminescence, 2009).", "With spin–orbit coupling a gap in r²SCAN+U is usually too narrow, so it needn't be nearer the real one than the gap without.", "r²SCAN+U can choose the wrong magnetic order, or give one to a crystal that really has none."], "caution": "The crystal's structure or ground state is in some doubt; see the notes after the results.", "values": {"is_altermagnet": true, "largest_spin_moment_within_a_sphere_μB": 6.83, "wave_type": "d", "mean_splitting_in_the_top_1_eV_of_filled_states_eV": 0.0, "mean_splitting_in_the_bottom_1_eV_of_empty_states_eV": 0.005, "largest_splitting_in_those_filled_states_eV": 0.0, "is_clearly_below_other_sorts_of_order": false, "best_other_order_less_best_altermagnet_meV_per_magnetic_atom": 0.1}, "structure": {"cell": {"a": 7.586, "b": 10.665, "c": 7.619}, "sites": [["Ce", "4a", 0, 0, 0], ["Gd", "8g", 0.233, 0.2669, 0.25], ["Ta", "4b", 0, 0.5, 0], ["O", "4c", 0, 0.1407, 0.25], ["O", "4c", 0, 0.4397, 0.25], ["O", "4c", 0, 0.8662, 0.25], ["O", "16h", 0.1912, 0.3754, 0.5315]], "relaxed_in": "r²SCAN+U (U = 1 eV on Ce)", "starting_structure": "a guess, made by putting other elements into another crystal's structure, and relaxing or resizing it with learned potentials"}, "ground_state": {"method": "r²SCAN+U", "program": "dft", "energy_above_hull_meV_per_atom": 0, "magnetic_order": "antiferromagnetic", "kind_of_order_is_decided_in_this_method": false}, "notes_on_the_results": {"notes": ["In the calculated order, spins are opposed in all of the Gd–Gd pairs at 3.54 Å and in half of the Ce–Gd pairs at 3.73 Å. The real crystal's pattern can be another.", "It is an altermagnet, of d-wave type. No translation or inversion takes one spin's atoms to the other's, but a twofold rotation does. So the two spins' bands are split, with a sign that changes across two surfaces through Γ. Of the orders that were searched, the best that isn't an altermagnet lies within 0.5 meV per Ce or Gd atom of it, which is too close to rank. That compares the best order of each sort on the structure and k-points of the search's rougher runs, and so leaves out what each gains by relaxing. The two oppose about the same shares of the near pairs of spins, so a list of orders by those shares may show them as one. An order that alternates from cell to cell is no altermagnet. For each of the 5 distinct ways to double the cell, the one that is most like this order was also run, with no atom moved from this order's own relaxed structure. The lowest of those, which alternates across the (010) planes, lies within 0.5 meV per Ce or Gd atom of it, which is too close to rank. The energy that is given for the best other order counts the lowest of the doubled cells too.", "The remaining notes are on the crystal's structure and ground state.", "The magnetic order is undecided, since the lowest states are too close to rank with confidence."]}, "run_times": {"this_property": ["r²SCAN+U single point with band energies (22 atoms, 128 k-points, bands at 125 k-points, spin-polarised): 2.1 min on 16 vCPUs (AMD EPYC).", "r²SCAN+U single point, 6 runs (spin-polarised): from 73 s (22 atoms, 64 k-points) to 6.5 min (44 atoms, 32 k-points) on 16 vCPUs, summing to 20 min.", "Together these used 5.9 vCPU-hours."]}}